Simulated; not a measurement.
{"formula": "Cu2ZnGeTe3S", "space_group": "Cm", "property": "Seebeck coefficient against doping and temperature", "of": {"carriers": "electrons"}, "method": {"name": "Boltzmann equation at a constant relaxation time, on HSE06's bands with spin–orbit coupling, as our own script fitted them to its levels and r²SCAN's", "program": "The DFT code and BoltzTraP2 26.3.1", "known_error": "In our tests on five undoped semimetals at 300 K, it had the wrong sign in two, and missed the measured coefficients by 8 to 79 μV/K, while it gave another, Fe₂VAl, a false gap of about 1 eV. In later tests with the DFT code on ScAs and WSi₂, whose bands overlap by over 1 eV, it had the right signs, and missed their small coefficients by up to 7 μV/K. In our tests on 16 doped crystals with gaps under 1 eV in r²SCAN, it missed 66 measured coefficients by 20 μV/K in the median, and nine in ten by under 70."}, "notes": ["BoltzTraP2 interpolated the bands from 444 k-points that symmetry leaves distinct, and misses further points near the edges by about 2 meV.", "The undoped values hang on the gap, and the coefficient above all on the assumption that electrons and holes have the same relaxation time. At 300 K they hold only for a perfect crystal, since a real one's defects can outnumber so few carriers.", "Each mass is that of one parabolic band with as many electrons and the same conductivity or Seebeck coefficient. Those are of the electrons alone, and count the undoped crystal's own among them.", "The values without an axis are for grains of all orientations side by side. In so low a symmetry the axes are the conductivity's principal ones, which are found anew at each doping and temperature.", "While one sign of carrier conducts, the coefficient depends on how the relaxation time changes with energy, and not on its length. The second set of values has scattering in proportion to the density of states, which in doped crystals missed measurements by more, nearly always falling short, and sometimes had the wrong sign.", "Doping only moves the Fermi level in the static crystal's bands, which is crude at 10²¹ per cm³. Phonon drag and polarons are left out, and whether the crystal can be so doped or so heated isn't calculated.", "The remaining notes are on the crystal's structure and ground state.", "r²SCAN+rVV10 puts Cu's and Ag's filled d levels too high, so such a compound's gap is typically 0.6 to 1.1 eV too narrow, and can close."], "caution": "Some of these results are doubtful; see the notes after them.", "structure": {"cell": {"a": 8.185, "b": 8.263, "c": 7.051, "beta": 124.96}, "sites": [["Cu", "4b", 0, 0.2235, 0], ["Zn", "2a", 0.4655, 0, 0.4591], ["Ge", "2a", 0.0059, 0, 0.4673], ["Te", "2a", 0.613, 0, 0.2034], ["Te", "4b", 0.1221, 0.2503, 0.7407], ["S", "2a", 0.112, 0, 0.2246]], "relaxed_in": "r²SCAN+rVV10", "starting_structure": "a calculated one from the Open Quantum Materials Database"}, "values": {"net_doping_per_cm3": [1e+18, 1e+19, 1e+20, 1e+21], "seebeck_coefficient_microvolt_per_K": {"300 K": [-309, -134, -59, null], "600 K": [-357, -229, -110, null], "900 K": [-131, -272, -157, null]}, "seebeck_coefficient_with_scattering_by_density_of_states_microvolt_per_K": {"300 K": [-255, -88, -4, null], "600 K": [-317, -154, -24, null], "900 K": [-216, -194, -52, null]}, "seebeck_coefficient_by_axis_microvolt_per_K": {"best conducting": {"300 K": [-309, -136, -56, null], "600 K": [-344, -230, -108, null], "900 K": [-78, -266, -158, null]}, "second": {"300 K": [-310, -134, -63, null], "600 K": [-390, -232, -118, null], "900 K": [-99, -295, -167, null]}, "third": {"300 K": [-307, -132, -57, null], "600 K": [-340, -224, -103, null], "900 K": [-257, -254, -142, null]}}, "conductivity_over_relaxation_time_1e18_per_ohm_m_s": {"300 K": [0.11, 1.1, 8.5, null], "600 K": [0.11, 0.97, 8.2, null], "900 K": [0.38, 0.95, 7.5, null]}, "conductivity_over_relaxation_time_by_axis_1e18_per_ohm_m_s": {"best conducting": {"300 K": [0.14, 1.4, 11, null], "600 K": [0.15, 1.3, 11, null], "900 K": [0.53, 1.2, 9.7, null]}, "second": {"300 K": [0.1, 0.96, 7.9, null], "600 K": [0.1, 0.89, 7.8, null], "900 K": [0.32, 0.87, 7.3, null]}, "third": {"300 K": [0.091, 0.86, 6.6, null], "600 K": [0.092, 0.78, 6.3, null], "900 K": [0.3, 0.74, 5.6, null]}}, "undoped_seebeck_coefficient_microvolt_per_K": {"300 K": -101, "600 K": -82, "900 K": -67}, "undoped_seebeck_coefficient_with_scattering_by_density_of_states_microvolt_per_K": {"300 K": -366, "600 K": -259, "900 K": -198}, "undoped_seebeck_coefficient_by_axis_microvolt_per_K": {"best conducting": {"300 K": 111, "600 K": 17, "900 K": -4}, "second": {"300 K": -181, "600 K": -78, "900 K": -40}, "third": {"300 K": -509, "600 K": -298, "900 K": -216}}, "undoped_conductivity_over_relaxation_time_1e18_per_ohm_m_s": {"300 K": 0.00034, "600 K": 0.049, "900 K": 0.36}, "undoped_conductivity_over_relaxation_time_by_axis_1e18_per_ohm_m_s": {"best conducting": {"300 K": 0.00052, "600 K": 0.072, "900 K": 0.51}, "second": {"300 K": 0.00027, "600 K": 0.041, "900 K": 0.3}, "third": {"300 K": 0.00022, "600 K": 0.034, "900 K": 0.27}}, "undoped_carriers_of_each_sign_per_cm3": {"300 K": 1700000000000000.0, "600 K": 3e+17, "900 K": 2.5e+18}, "fermi_level_above_the_conduction_band_bottom_eV": {"300 K": [-0.03, 0.06, 0.25, null], "600 K": [-0.11, 0.02, 0.23, null], "900 K": [-0.14, -0.04, 0.19, null]}, "conductivity_mass_in_electron_masses": {"300 K": [0.25, 0.27, 0.33, null], "600 K": [0.28, 0.29, 0.34, null], "900 K": [0.32, 0.32, 0.37, null]}, "seebeck_mass_in_electron_masses": {"300 K": [0.24, 0.24, 0.43, null], "600 K": [0.27, 0.29, 0.43, null], "900 K": [0.35, 0.36, 0.47, null]}, "highest_power_factor_over_relaxation_time_1e10_W_per_m_K2_s": {"300 K": 3.3, "600 K": 11, "900 K": 22}, "doping_at_that_power_factor_per_cm3": {"300 K": 2e+20, "600 K": 2e+20, "900 K": 3e+20}, "seebeck_coefficient_at_that_power_factor_microvolt_per_K": {"300 K": -49, "600 K": -83, "900 K": -103}, "with_a_coefficient_of_at_least_100_microvolt_per_K": {"highest_power_factor_over_relaxation_time_1e10_W_per_m_K2_s": {"300 K": 1.9, "600 K": 11}, "doping_at_that_power_factor_per_cm3": {"300 K": 1e+19, "600 K": 1e+20}, "seebeck_coefficient_at_that_power_factor_microvolt_per_K": {"300 K": -123, "600 K": -101}}, "gap_of_these_bands_eV": 0.41}, "ground_state": {"method": "r²SCAN+rVV10", "program": "dft", "energy_above_hull_meV_per_atom": 61, "magnetic_order": "none"}, "notes_on_the_results": {"notes": ["The bands are r²SCAN's, corrected by a fit to HSE06's own levels at 42 k-points. Near the edges the fit misses a point that is left out of it by about 8 meV, on average.", "The bands have a gap of 0.41 eV, against an overlap of 0.09 eV in r²SCAN with spin–orbit coupling. HSE06 was made self-consistent on a thin k-mesh, which can widen a narrow gap by about 0.05 eV.", "Within 0.3 eV of their bottom, the conduction bands have minima at the zone-boundary point k = (1, 0, −0.5) (one valley), at Γ (one valley, 0.21 eV higher) and at the zone-boundary point k = (0, 1, 0) (one valley, 0.23 eV higher). Here k is in the reciprocal axes of the conventional cell. Valleys with a barrier of under 15 meV between them count as one.", "If the real crystal has a gap, even HSE06 may leave it too narrow or closed, since the structure was relaxed without one, which can move the bonds that set it.", "The undoped crystal's own electrons and holes change the coefficient by 10 μV/K or more up to 10¹⁸ per cm³ at 600 K and up to 10¹⁹ at 900 K, and the second set's often at heavier doping and lower temperature too. Those values hang on the gap, and on giving electrons and holes the same relaxation time.", "A null Seebeck coefficient at one doping is where the Fermi level would lie over 0.5 eV beyond the gap, which wasn't calculated.", "The highest power factor is sought among the dopings of 10¹⁷ to 10²¹ per cm³ that give the coefficient the carriers' own sign, and leave the Fermi level within 0.5 eV of the gap. At 300 and 600 K its coefficient is under 100 μV/K in size, so the carriers' own conduction of heat would leave a poor thermoelectric."]}, "run_times": {"this_property": ["r²SCAN single point, 2 runs (8 atoms): 25 s (60 k-points) and 35 s (200 k-points) on 4 vCPUs (Intel Xeon).", "r²SCAN single point with band energies, 3 runs (8 atoms, 128 k-points): from 25 s (bands at 14 k-points) to 1.8 min (bands at 1,053 k-points) on 4 vCPUs (Intel Xeon), summing to 3.3 min.", "r²SCAN+SOC single point with band energies, 9 runs (8 atoms, 100 k-points): from 15 s (bands at 8 k-points) to 49 s (bands at 110 k-points) on 16 vCPUs (AMD EPYC), summing to 5.5 min.", "Gaussian-process model of a hybrid's correction to the bands, 3 runs: 2 to 4 s each on 4 vCPUs, summing to 9 s.", "HSE06+SOC single point with band energies, 2 runs (8 atoms, 16 k-points, light settings): 1.8 min (bands at 15 k-points) and 2.2 min (bands at 19 k-points) on 16 vCPUs (AMD EPYC).", "BoltzTraP2, band interpolation and Boltzmann transport (8 atoms, 8 bands, 444 irreducible k-points): 23 s on 4 vCPUs (AMD EPYC).", "BoltzTraP2, band interpolation and search for valleys (8 atoms, 8 bands, 444 irreducible k-points): 23 s on 4 vCPUs (AMD EPYC).", "Together these used 2.9 vCPU-hours."]}}